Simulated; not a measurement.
{"formula": "Sc2W3O12", "space_group": "Pbcn", "property": "point defect", "of": {"defect": "Cl on O's site", "site": ["O", "8d", 0.1692, 0.3634, 0.2044]}, "method": {"name": "HSE06 supercell at one k-point, with the atoms held where r²SCAN left them after a search in PBEsol, and corrected for its size", "program": "VASP 6.6.1, with our DFT code for the band gap and the permittivities, and pydefect 0.10.1 for the correction", "known_error": "Twenty donors' levels were 0.13 eV from measured ones on average, but the eight deeper than 0.1 eV were 0.3 off and the worst 1.2."}, "notes": ["VASP then ran HSE06 on three of the defect's structures and on the perfect cell, with the atoms held. Those are the states that were stable in r²SCAN or might become so, and the hybrid hasn't tested any other charge. The valence-band top is the perfect cell's highest level, moved by r²SCAN's step from its k-point to the true top, and the gap of 5.7 eV is HSE06's by our DFT code. These values leave out spin–orbit coupling, which hardly changes the ground state's gap.", "Only the nearest neighbours are listed, so longer bonds may be left out.", "The remaining notes are on the crystal's structure and ground state.", "In a wide-gap oxide of Ti, V, Nb, Ta, Mo or W, the gap in r²SCAN is typically 0 to 15% below the measured edge of absorption, by our tests."], "caution": "Some of these results are doubtful; see the notes after them.", "structure": {"cell": {"a": 13.365, "b": 9.621, "c": 9.718}, "sites": [["Sc", "8d", 0.119, 0.2493, 0.0342], ["W", "4c", 0, 0.9755, 0.25], ["W", "8d", 0.1444, 0.3959, 0.3809], ["O", "8d", 0.0275, 0.3216, 0.4247], ["O", "8d", 0.0604, 0.1301, 0.8742], ["O", "8d", 0.0904, 0.0828, 0.1689], ["O", "8d", 0.1397, 0.4219, 0.9081], ["O", "8d", 0.1692, 0.3634, 0.2044], ["O", "8d", 0.2392, 0.3212, 0.4853]], "relaxed_in": "r²SCAN", "starting_structure": "a measured one from the Crystallography Open Database"}, "values": {"host_band_gap_eV": 5.75, "stable_charges": [1, 0, -1], "transition_levels": [{"charges": "+1/0", "above_valence_band_eV": 4.15, "below_conduction_band_eV": 1.6}, {"charges": "0/-1", "above_valence_band_eV": 5.36, "below_conduction_band_eV": 0.39}]}, "ground_state": {"method": "r²SCAN", "program": "our DFT code", "energy_above_hull_meV_per_atom": 0, "magnetic_order": "none"}, "notes_on_the_results": {"notes": ["Charges from +1 to −1 were calculated, in a supercell of 68 atoms whose images lie 9.6 Å apart. There, at one mean-value k-point, away from Γ, VASP relaxed 13 defect structures with PBEsol, and then, with r²SCAN, the best at each charge that the defect held. A relaxation stops, often at its first step in the second functional, once it is predicted to gain under 4 meV more in the first or 8 meV in the second, and that gain is counted. One that runs out of steps may have up to 50 meV left. The size correction (after Kumagai and Oba) uses a static permittivity of 7.2 to 7.7 by axis. Of three sites it is on the one that is lowest at a charge of +1, by 0.09 and 0.31 eV in PBEsol. Its other charges were started only there, and on another site its levels may differ. Of the six sites that O has, only three were calculated.", "As the Fermi level rises through the gap, the defect's charge goes from +1 to 0, then −1. (+1/0) lies 4.15 eV above the valence-band top and 1.60 eV below the conduction-band bottom. (0/−1) lies 5.36 eV above the valence-band top and 0.39 eV below the conduction-band bottom.", "Counting from the valence-band top, the study from r²SCAN's energies, in the same gap, has (+1/0) at 4.12 eV; (0/−1) at 5.17 eV.", "At a charge of +1, it has 1 W at 2.24 Å and 1 Sc at 2.73 Å, where O had 1 W at 1.77 Å and 1 Sc at 2.10 Å, and lies 0.8 Å off the site. At a charge of 0, with one unpaired electron and 85% of the atoms' spin on one W, it has 1 W at 2.36 Å and 1 Sc at 2.66 Å, where O had 1 W at 1.77 Å and 1 Sc at 2.10 Å, and lies 0.9 Å off the site. At a charge of −1, it has 1 W at 2.46 Å, 1 Sc at 2.58 Å and 3 O at 2.93 to 2.96 Å, where O had 1 W at 1.77 Å, 1 Sc at 2.10 Å and 2 O at 2.91 to 3.03 Å, and lies 1.2 Å off the site.", "In the study in r²SCAN, the last electron at a charge of −1 is bound hardly more deeply, if at all, than one that traps itself in the perfect crystal, which gains 0.54 eV with its self-interaction avoided. So it may belong or pass to the host, and that charge may not be stable. In such a compound of W, HSE06's gap may be too wide as well as too narrow, and the levels' depths err with it."]}, "run_times": {"this_property": ["Our DFT code, r²SCAN single point (68 atoms, 8 k-points): 11 s on 16 vCPUs (AMD EPYC).", "Our DFT code, HSE06 single point with band energies (68 atoms, 4 k-points, bands at 3 k-points): 7.9 min on 32 vCPUs (Intel Xeon).", "Our DFT code, r²SCAN single point with band energies (68 atoms, 3×3×3 k-mesh, bands at 4 k-points): 22 s on 16 vCPUs (AMD EPYC).", "Our DFT code, r²SCAN DFPT Γ-point phonons, permittivity and Born charges with their ground state (68 atoms, 8 k-points, further k-points of its own for the field's response): 5.4 min on 16 vCPUs (AMD EPYC).", "pydefect, finite-size charge corrections, 14 runs: 2 to 4 s each on 4 vCPUs (AMD EPYC), summing to 33 s.", "Its runs, timed or not, include those on the perfect crystal, and the semilocal search for the defect's structures."]}}